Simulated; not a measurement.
{"formula": "Nb2WCr", "space_group": "P4/mmm", "property": "electric field gradients and quadrupole couplings", "method": {"name": "r²SCAN", "program": "dft", "known_error": "In our tests on 74 crystals, none a known magnet or with a U, 83 quadrupole couplings lay typically 10% from the measured ones, but small ones can be far off, and in four salts with nearly degenerate d orbitals Fe's Mössbauer splittings were mostly 1.6 to 3 times too large."}, "notes": ["Spin–orbit coupling is left out, which can move the gradients at and beside W. In our tests it moved some heavy elements' by next to nothing, and Bi's in Bi₂Se₃ by over half.", "The gradients are those of the magnetic state, whose order, uneven filling of the orbitals or slight distortion can give a site a gradient or an asymmetry that the structure's symmetry forbids.", "The remaining notes are on the crystal's structure and ground state.", "r²SCAN puts the magnetic metals Cr, Fe and Co too low in energy beside many of their compounds, so one that has been made can seem unstable, most of all where that element is among its competing phases.", "r²SCAN can give a metal moments that are too large, or that the real one lacks, and can choose the wrong order."], "caution": "Some of these results are doubtful; see the notes after them.", "values": {"sites": null}, "structure": {"cell": {"a": 3.17, "c": 6.347}, "sites": [["Nb", "2g", 0, 0, 0.2566], ["W", "1c", 0.5, 0.5, 0], ["Cr", "1d", 0.5, 0.5, 0.5]], "relaxed_in": "r²SCAN", "starting_structure": "a calculated one from the Alexandria database"}, "ground_state": {"method": "r²SCAN", "program": "dft", "energy_above_hull_meV_per_atom": 124, "magnetic_order": "antiferromagnetic"}, "notes_on_the_results": {"notes": ["The gradients are for atoms at rest. Vzz is the tensor's principal value of largest size, in 10²¹ V/m², and η its asymmetry. C_Q is the size of eQVzz/h, for ⁹³Nb, which has spin 9/2 and Q = −320 mb (Stone, IAEA, INDC(NDS)-0833, 2021). None is given as a value, since a gradient at Nb didn't settle.", "The gradient at Nb didn't settle, since its Vzz of about −0.04 changes by 0.13 on a coarser mesh of k-points.", "Vzz at other sites: W +1.79, Cr −0.58.", "At another element's site that isn't called unsure, a coarser mesh of k-points may change the gradient by up to a quarter, or by 0.04 × 10²¹ V/m² where it is small."]}, "run_times": {"this_property": ["r²SCAN single point with electric field gradients, 2 runs (8 atoms, spin-polarised): 26 s (1,452 k-points) and 27 s (3,240 k-points) on 16 vCPUs (AMD EPYC)."]}}